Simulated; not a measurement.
{"formula": "LaZn2In2", "space_group": "I4/mmm", "property": "plasma frequency and Fermi velocity", "method": {"name": "r²SCAN", "program": "The DFT code and BoltzTraP2 26.3.1", "known_error": "In our tests on 28 metals, its plasma frequencies missed the measured ones by 13% in the median and were mostly too high, most of all in the magnets Fe and FeSn, at 1.7 and 2.6 times the measured."}, "notes": ["BoltzTraP2 interpolated the bands from 444 irreducible k-points. The sums over the Fermi surface are at 300 K, without spin–orbit coupling. The plasma frequency is Drude's, unscreened. All electrons are taken to have one mean free path λ, which isn't calculated. Correlations that make electrons heavier are left out."], "values": {"plasma_frequency_eV": 4.56, "rms_fermi_velocity_1e5_m_per_s": 7.82, "resistivity_times_mean_free_path_1e-16_ohm_m2": 20.2, "lowest_plasma_frequency_eV": 3.51, "highest_plasma_frequency_eV": 5.0, "resistivity_times_mean_free_path_along_best_axis_1e-16_ohm_m2": 17.6, "resistivity_times_mean_free_path_along_worst_axis_1e-16_ohm_m2": 28.8}, "structure": {"cell": {"a": 4.44, "c": 11.431}, "sites": [["La", "2a", 0, 0, 0], ["Zn", "4e", 0, 0, 0.3952], ["In", "4d", 0, 0.5, 0.25]], "relaxed_in": "r²SCAN", "starting_structure": "a calculated one from the Open Quantum Materials Database"}, "ground_state": {"method": "r²SCAN", "program": "dft", "energy_above_hull_meV_per_atom": 0, "magnetic_order": "none"}, "notes_on_the_results": {"notes": ["The plasma frequency is 5.00 eV in the ab plane and 3.51 along c, with a root mean square of 4.56. On their own k-mesh, these sums have 0.29 states per eV and atom at the Fermi level.", "The resistivity times λ is 17.6 × 10⁻¹⁶ Ω m² in the ab plane and 28.8 along c, with a harmonic mean of 20.2."]}, "run_times": {"this_property": ["r²SCAN single point with band energies, 4 runs (5 atoms, 400 k-points): from 12 s (bands at 87 k-points) to 20 s (bands at 320 k-points) on 4 vCPUs (AMD EPYC), summing to 65 s.", "r²SCAN single point with band energies (5 atoms, 400 k-points, bands at 444 k-points): 8 s on 16 vCPUs (AMD EPYC).", "BoltzTraP2, band interpolation and Boltzmann transport, 3 runs (5 atoms, 3 bands): from 8 s (87 irreducible k-points) to 8 s (444 irreducible k-points) on 4 vCPUs (AMD EPYC), summing to 24 s.", "Together these used 8.1 vCPU-minutes."]}}